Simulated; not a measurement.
{"formula": "TaON", "space_group": "P2_1/c", "property": "point defect", "of": {"defect": "F on O's site"}, "method": {"name": "HSE06 supercell at one k-point, with the atoms relaxed from where r²SCAN left them after a search in PBEsol, and corrected for its size, with r²SCAN's changes of energy in a larger supercell of 192 atoms", "program": "VASP 6.6.1, with our DFT code for the band gap and the permittivities, and pydefect 0.10.1 for the correction", "known_error": "Twenty donors' levels were 0.13 eV from measured ones on average, but the eight deeper than 0.1 eV were 0.3 off and the worst 1.2; those tests had no larger supercell and no relaxation in the hybrid."}, "notes": ["Charges from +1 to −1 were calculated, in a supercell of 96 atoms whose images lie 10.4 Å apart. There, at one mean-value k-point, away from Γ, VASP relaxed twelve defect structures with PBEsol, and then, with r²SCAN, the best at each charge that the defect held. A relaxation stops, often at its first step in the second functional, once it is predicted to gain under 4 meV more in the first or 8 meV in the second, and that gain is counted. One that runs out of steps may have up to 50 meV left. The size correction (after Kumagai and Oba) uses a static permittivity of 19 to 33 by axis.", "Only the nearest neighbours are listed, so longer bonds may be left out.", "A shallow level's depth isn't the hybrid's own, since the model takes its mass and permittivity from the study in r²SCAN. In such a compound of Ta, HSE06's gap may be too wide as well as too narrow, and the levels' depths err with it.", "The remaining notes are on the crystal's structure and ground state.", "The gap in r²SCAN is typically 20 to 30% too narrow, by our tests."], "caution": "Some of these results are doubtful; see the notes after them.", "structure": {"cell": {"a": 4.972, "b": 5.035, "c": 5.186, "beta": 99.64}, "sites": [["Ta", "4e", 0.207, 0.0453, 0.2839], ["O", "4e", 0.4378, 0.1742, 0.653], ["N", "4e", 0.0557, 0.744, 0.5211]], "relaxed_in": "r²SCAN", "starting_structure": "a measured one from the Crystallography Open Database"}, "values": {"host_band_gap_eV": 3.15, "stable_charges": [1, 0], "transition_levels": [{"charges": "+1/0", "above_valence_band_eV": 3.13, "below_conduction_band_eV": 0.02, "kind": "shallow donor"}]}, "ground_state": {"method": "r²SCAN", "program": "our DFT code", "energy_above_hull_meV_per_atom": 0, "magnetic_order": "none"}, "notes_on_the_results": {"notes": ["VASP then relaxed the perfect cell and two of the defect's structures in HSE06, on the same lattice. The perfect cell's atoms moved by up to 0.01 Å, which gained 0.03 eV, and the defect's structures were given the same moves beforehand. The valence-band top is the perfect cell's highest level, moved by r²SCAN's step from its k-point to the true top. The gap of 3.15 eV is HSE06's by our DFT code on r²SCAN's structure, plus the 0.03 eV by which relaxing widened it at the cell's k-point. These values leave out spin–orbit coupling, which hardly changes the ground state's gap.", "With r²SCAN, VASP also relaxed the states that are stable or nearly so in a larger supercell, of 192 atoms whose images lie 13.1 Å apart, and corrected them likewise. That changed their energies by 0.00 eV at +1. HSE06 wasn't run in that cell, and its energies at those charges are given the same changes.", "As the Fermi level rises through the gap, the defect's charge goes from +1 to 0. (+1/0) is shallow: no deeper state of its electron was found, and a hydrogen-like model with a calculated band mass of 0.9 free-electron masses binds it by roughly 0.02 eV. No negative state was found to be stable in the gap.", "Counting from the valence-band top, the study from r²SCAN's energies, in HSE06's gap of 3.12 eV on r²SCAN's structure, has (+1/0) shallow, about 0.02 eV from the conduction-band bottom by a hydrogen-like model.", "At a charge of +1, it has 3 Ta at 2.14 to 2.27 Å, 1 N at 2.47 Å and 1 O at 2.49 Å, where O had 3 Ta at 2.01 to 2.16 Å, 1 N at 2.49 Å and 1 O at 2.51 Å.", "In HSE06 some of the charge is in a band at a charge of 0, so that state is left out.", "The defect's own relaxation in HSE06 gained 0.00 eV at +1.", "At a charge of −1 the extra electrons spread widely from each of the search's usual starting structures that settled in PBEsol, whose conduction band lies too low. So four distorted starting structures were relaxed again at a k-point where that band lies 0.30 eV higher. None gave a settled structure with those electrons localised in the gap. A DX centre isn't ruled out.", "These further numbers aren't settled. A state at a charge of 0 isn't counted, since some of the charge is in a band. If it is counted, then by HSE06's own states, at +1 and 0, (+1/0) lies 0.03 eV below the conduction-band bottom. The energy of so spread an electron depends on the cell. At its one k-point, the perfect crystal's lowest empty level lies 0.19 eV above the conduction-band bottom, and the electron gains up to 0.13 eV by exchange with itself.", "The remaining notes are on the crystal's structure and ground state.", "Only estimates put some other structures of this formula higher, so one may still be lower. They rest partly on a stored DFT result in ABINIT's r²SCAN, shifted by a fit to the scale of our DFT code's r²SCAN, and partly on a structure that a learned potential relaxed, and DFT didn't."]}, "run_times": {"this_property": ["Our DFT code, r²SCAN single point (12 atoms, 80 k-points): 8 s on 4 vCPUs (AMD EPYC).", "Our DFT code, HSE06 single point with band energies (12 atoms, 80 k-points, bands at 5 k-points): 49 s on 16 vCPUs (AMD EPYC).", "Our DFT code, r²SCAN single point with band energies (12 atoms, 160 k-points, bands at 4 k-points): 14 s on 4 vCPUs (AMD EPYC).", "Our DFT code, r²SCAN DFPT Γ-point phonons, permittivity and Born charges with their ground state (12 atoms, 120 k-points, further k-points of its own for the field's response): 18 s on 16 vCPUs (AMD EPYC).", "pydefect, finite-size charge corrections, 16 runs: 2 to 4 s each on 4 vCPUs, summing to 40 s.", "Its runs, timed or not, include those on the perfect crystal, and the semilocal search for the defect's structures."]}}